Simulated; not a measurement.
{"formula": "Zr4ZnAlC2", "space_group": "P-6m2", "property": "relaxed structure and formation energy", "method": {"name": "r²SCAN", "program": "dft", "known_error": "On alloys and other crystals with few anions or none in our tests, it missed measured formation enthalpies by 0.05 eV per atom and volumes by 1.5% on average. Its competing phases and elements may have used any of our builds. Put on one zero, their energies agreed within 0.13 meV per atom in nine of ten, but about one magnetic run in fifty ended in another state."}, "notes": ["A learned potential took the relaxation's first steps, and DFT finished it. No distortion of lower symmetry was looked for, except any that an order of spins or orbitals brings, so the crystal may be unstable against one.", "The hull is built from a list of measured and predicted phases of these elements, in the same method. Most of those were relaxed by a learned potential and then loosely by DFT, which in a few left the potential's cell as it was.", "In our tests the cohesive energies of 22 transition metals missed by 0.4 eV per atom on average, and a compound carries its elements' errors in proportion.", "The states at the Fermi level are averaged over about 0.1 eV.", "A label such as Zr1 counts that element's sites, in the structure's order.", "Our list of phases has no other structure of this formula, so none was compared."], "structure": {"cell": {"a": 3.315, "c": 14.496}, "sites": [["Zr", "2g", 0, 0, 0.336], ["Zr", "2h", "1/3", "2/3", 0.1605], ["Zn", "1a", 0, 0, 0], ["Al", "1d", "1/3", "2/3", 0.5], ["C", "2i", "2/3", "1/3", 0.2482]], "relaxed_in": "r²SCAN", "before_relaxation": {"source": "a calculated one from the Open Quantum Materials Database", "space_group": "P-6m2", "cell": {"a": 3.324, "c": 14.51}, "sites": [["Zr", "2g", 0, 0, 0.3366], ["Zr", "2h", "1/3", "2/3", 0.161], ["Zn", "1a", 0, 0, 0], ["Al", "1d", "1/3", "2/3", 0.5], ["C", "2i", "2/3", "1/3", 0.2487]]}}, "values": {"formation_energy_eV_per_atom": -0.659, "energy_above_hull_meV_per_atom": 92, "cohesive_energy_eV_per_atom": 6.04, "band_gap_eV": 0.0, "states_at_fermi_level_per_eV_per_atom": 0.65, "unenhanced_sommerfeld_coefficient_mJ_per_K2_per_mol_of_atoms": 1.52, "density_g_per_cm3": 5.79, "volume_Å3_per_atom": 17.24, "magnetic_order": "none", "dimensions_of_bonding": 3, "is_polar": false, "nearest_neighbours_Å": {"Zr–C": 2.3, "Zr–Zn": 3.01, "Zr–Al": 3.05}, "neighbours": {"Zr1": "3 C at 2.30 Å, 3 Al at 3.05 Å and 9 Zr (3 at 3.18 and 6 at 3.31 Å)", "Zr2": "3 C at 2.30 Å, 3 Zn at 3.01 Å and 9 Zr (3 at 3.18 and 6 at 3.31 Å)", "Zn": "6 Zr at 3.01 Å and 6 Zn at 3.31 Å [anticuboctahedron]", "Al": "6 Zr at 3.05 Å and 6 Al at 3.31 Å [anticuboctahedron]", "C": "6 Zr at 2.30 Å [CZr₆ octahedron]"}, "lowest_mixture_of_other_formulas": [{"formula": "Zr6C5", "space_group": "C2/m", "share_of_atoms": 0.491, "formation_energy_eV_per_atom": -0.975, "structure_is_from": "Alexandria"}, {"formula": "Zr4Al3", "space_group": "P6/mmm", "share_of_atoms": 0.188, "formation_energy_eV_per_atom": -0.512, "structure_is_from": "the Materials Project"}, {"formula": "Zr3Zn3C", "space_group": "Fd-3m", "share_of_atoms": 0.188, "formation_energy_eV_per_atom": -0.565, "structure_is_from": "the Materials Project"}, {"formula": "ZrZnAl", "space_group": "Imma", "share_of_atoms": 0.134, "formation_energy_eV_per_atom": -0.517, "structure_is_by_analogy": true}], "energy_above_that_mixture_meV_per_atom": 92}, "notes_on_the_results": {"notes": ["Through its 3 C, each Zr shares edges with 3 Zr, and corners with 9 Zr (Zr–C–Zr 92 to 180°). That count leaves out Zn and Al.", "The formation energy is relative to ω-Zr (lower in r²SCAN than its usual form), hcp Zn, fcc Al and graphite.", "No lower state came from starting with parallel spins. The first, coarse run had moments, which died in the relaxation."]}, "run_times": {"relaxation_and_ground_state": ["The learned potential PET-MAD, first guess at the structure, which DFT may not use (8 atoms): 14 s on 4 vCPUs (AMD EPYC).", "r²SCAN single point, 5 runs (8 atoms): from 9 s (363 k-points, light settings) to 35 s (900 k-points) on 4 vCPUs (Intel Xeon), summing to 1.8 min.", "r²SCAN relaxation, 2 runs (8 atoms, 363 k-points, spin-polarised, 7 steps): 32 to 36 s each on 16 vCPUs (Intel Xeon).", "r²SCAN single point with band energies (8 atoms, 432 k-points, bands at 150 k-points): 27 s on 4 vCPUs (Intel Xeon).", "Together these used 28 vCPU-minutes."]}}